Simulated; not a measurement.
{"formula": "Ca2Ni4RhAs3", "space_group": "P-4m2", "property": "relaxed structure and formation energy", "method": {"name": "r²SCAN", "program": "dft", "known_error": "On magnetic metals in our tests, it missed measured formation enthalpies by 0.08 eV per atom and volumes by 2% on average. Its competing phases and elements may have used any of our builds. Put on one zero, their energies agreed within 0.13 meV per atom in nine of ten, but about one magnetic run in fifty ended in another state."}, "notes": ["A learned potential took the relaxation's first steps, and DFT finished it. No distortion of lower symmetry was looked for, except any that an order of spins or orbitals brings, so the crystal may be unstable against one.", "The hull is built from a list of measured and predicted phases of these elements, in the same method. Most of those were relaxed by a learned potential and then loosely by DFT, which in a few left the potential's cell as it was.", "In our tests the cohesive energies of 22 transition metals missed by 0.4 eV per atom on average, and a compound carries its elements' errors in proportion.", "The states at the Fermi level are averaged over about 0.1 eV.", "A label such as Ni1 counts that element's sites, in the structure's order.", "Our list of phases has no other structure of this formula, so none was compared.", "The calculation leaves out spin–orbit coupling, which is strong on Rh, and can change or remove the moments, and with them the order and any gap."], "caution": "Some of these results are doubtful; see the notes after them.", "structure": {"cell": {"a": 4.032, "c": 9.796}, "sites": [["Ca", "2g", 0, 0.5, 0.2484], ["Ni", "1a", 0, 0, 0], ["Ni", "1b", 0.5, 0.5, 0], ["Ni", "2g", 0, 0.5, 0.634], ["Rh", "1c", 0.5, 0.5, 0.5], ["As", "1d", 0, 0, 0.5], ["As", "2g", 0, 0.5, 0.8707]], "relaxed_in": "r²SCAN", "before_relaxation": {"source": "a calculated one from the Alexandria database", "space_group": "P-4m2", "cell": {"a": 4.025, "c": 10.066}, "sites": [["Ca", "2g", 0, 0.5, 0.2493], ["Ni", "1a", 0, 0, 0], ["Ni", "1b", 0.5, 0.5, 0], ["Ni", "2g", 0, 0.5, 0.6406], ["Rh", "1c", 0.5, 0.5, 0.5], ["As", "1d", 0, 0, 0.5], ["As", "2g", 0, 0.5, 0.8704]]}}, "values": {"formation_energy_eV_per_atom": -0.607, "energy_above_hull_meV_per_atom": 88, "cohesive_energy_eV_per_atom": 4.29, "band_gap_eV": 0.0, "states_at_fermi_level_per_eV_per_atom": 0.74, "unenhanced_sommerfeld_coefficient_mJ_per_K2_per_mol_of_atoms": 1.75, "density_g_per_cm3": 6.7, "volume_Å3_per_atom": 15.93, "magnetic_order": "antiferromagnetic", "kind_of_order_is_decided_in_this_method": false, "net_moment_μB_per_formula_unit": 0.0, "dimensions_of_bonding": 3, "is_polar": false, "nearest_neighbours_Å": {"Ni–As": 2.32, "Ni–Rh": 2.41, "Ca–Ni": 3.08}, "neighbours": {"Ca": "8 Ni (4 at 3.08 and 4 at 3.16 Å), 6 As (4 at 3.08 and 2 at 3.18 Å) and 2 Rh at 3.18 Å [CaAs₆ trigonal prism; 1 more As at 3.70 Å]", "Ni1 and Ni2": "4 As at 2.38 Å, 4 Ni at 2.85 Å and 4 Ca at 3.16 Å [NiAs₄ tetrahedron, angles 106 to 116°]", "Ni3": "3 As (1 at 2.32 and 2 at 2.41 Å), 2 Rh at 2.41 Å and 4 Ca at 3.08 Å", "Rh": "4 Ni at 2.41 Å, 4 As at 2.85 Å and 4 Ca at 3.18 Å", "As1": "4 Ni at 2.41 Å, 4 Rh at 2.85 Å and 4 Ca at 3.18 Å [distorted AsNi₄Rh₄Ca₄ cuboctahedron]", "As2": "5 Ni (1 at 2.32 and 4 at 2.38 Å) and 4 Ca at 3.08 Å"}, "lowest_mixture_of_other_formulas": [{"formula": "Ca2Ni7As4", "space_group": "Pmn2_1", "share_of_atoms": 0.41, "formation_energy_eV_per_atom": -0.59, "structure_is_by_analogy": true}, {"formula": "CaNiAs", "space_group": "P6_3/mmc", "share_of_atoms": 0.332, "formation_energy_eV_per_atom": -0.908, "structure_is_from": "our own calculations"}, {"formula": "Ca5Rh19As12", "space_group": "P-62m", "share_of_atoms": 0.19, "formation_energy_eV_per_atom": -0.804, "structure_is_by_analogy": true}, {"formula": "Ni", "share_of_atoms": 0.068}], "energy_above_that_mixture_meV_per_atom": 88}, "notes_on_the_results": {"notes": ["Through its 6 As, Ca shares faces with 2 Ca, edges with 2 Ca, 9 Ni and 2 Rh, and corners with 8 Ca (Ca–As–Ca 127 to 135°), 10 Ni and 4 Rh. Through their 4 As, Ni1 and Ni2 each share edges with 4 Ca and 4 Ni, and corners with 8 Ca and 8 Ni (Ni–As–Ni 116 to 122°). Through its 3 As, Ni3 shares edges with 5 Ca and 2 Rh, and corners with 2 Ca, 10 Ni (Ni–As–Ni 107 to 122°) and 4 Rh. Through its 4 As, Rh shares edges with 4 Ca, 4 Ni and 4 Rh, and corners with 8 Ca, 8 Ni and 4 Rh (Rh–As–Rh 180°).", "The formation energy is relative to fcc Ca, ferromagnetic fcc Ni, fcc Rh and black As (not its usual form).", "The magnetic order is undecided, since the lowest states are too close to rank with confidence. DFT often gives a metal weak moments that the real one lacks, so this one's may not be real."]}, "run_times": {"relaxation_and_ground_state": ["The learned potential PET-OMat, first guess at the structure, which DFT may not use (10 atoms): 8 s on 4 vCPUs (AMD EPYC).", "r²SCAN single point, 8 runs: from 11 s (10 atoms, 64 k-points, spin-polarised) to 41 s (20 atoms, 98 k-points, spin-polarised, light settings) on 4 vCPUs (AMD EPYC), summing to 3.0 min.", "r²SCAN single point, 4 runs (spin-polarised): from 21 s (10 atoms, 576 k-points) to 48 s (20 atoms, 288 k-points) on 16 vCPUs (AMD EPYC), summing to 2.2 min.", "r²SCAN relaxation (10 atoms, 256 k-points, spin-polarised, 6 steps): 34 s on 16 vCPUs (Intel Xeon).", "r²SCAN single point (20 atoms, 108 k-points, spin-polarised, light settings): 96 s on 16 vCPUs (AMD EPYC).", "r²SCAN single point with band energies (20 atoms, 288 k-points, bands at 96 k-points, spin-polarised): 3.0 min on 16 vCPUs (Intel Xeon).", "Together these used 2.2 vCPU-hours."]}}